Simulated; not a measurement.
{"formula": "K3LiCr2O8", "space_group": "P-3m1", "property": "refractive index and optical absorption", "method": {"name": "r²SCAN by independent particles, moved to HSE06's gap, without excitons, local fields, phonons or spin–orbit coupling", "program": "dft", "known_error": "In our tests on 54 crystals with direct gaps over 1.2 eV, it missed the refractive index measured below the gap by 3% on average, while Abbe numbers were about a quarter too high, and absorption near the edge was often only half the measured."}, "notes": ["The chromate ion also absorbs light below this gap, by an excitation within the ion, so the gap is no edge of absorption. The onsets and the Abbe number are then too high, and the index too low.", "The onsets share the error of HSE06's gap. We have no test on chromates, and in our tests on 35 oxides of other early transition metals with wide gaps, HSE06 lay 1.0 eV above the measured edge of absorption on average.", "The remaining notes are on the crystal's structure and ground state.", "In a chromate or an alkali metal's vanadate, the gap in r²SCAN can be too wide, as four were by 15 to 23% in our tests."], "structure": {"cell": {"a": 5.669, "c": 7.371}, "sites": [["K", "1a", 0, 0, 0], ["K", "2d", "1/3", "2/3", 0.3365], ["Li", "1b", 0, 0, 0.5], ["Cr", "2d", "1/3", "2/3", 0.764], ["O", "2d", "1/3", "2/3", 0.9838], ["O", "6i", 0.1762, 0.8238, 0.685]], "relaxed_in": "r²SCAN", "starting_structure": "a calculated one, made by putting other elements into a structure from the Materials Project or the Crystallography Open Database and relaxing it with the learned potential PET-OMat"}, "values": {"refractive_index_at_long_wavelengths": 1.9, "electronic_permittivity": 3.59, "refractive_index_at_589_nm": 1.96, "refractive_index_at_589_nm_by_polarisation": {"across c": 1.94, "along c": 1.98}, "birefringence_at_long_wavelengths": 0.037, "birefringence_at_589_nm": 0.039, "abbe_number": 19, "onset_of_direct_absorption_at_1_per_μm_eV": 4.47, "onset_above_band_gap_eV": 0.08, "onset_of_direct_absorption_at_10_per_μm_eV": 4.56, "direct_absorption_at_589_nm_per_μm": 0, "efficiency_of_an_ideal_solar_cell_0.5_μm_thick_by_direct_absorption_percent": 0.0}, "ground_state": {"method": "r²SCAN", "program": "dft", "energy_above_hull_meV_per_atom": 7, "magnetic_order": "none"}, "notes_on_the_results": {"notes": ["Every transition is moved up by 1.17 eV, which makes the least direct gap 4.42 eV, as in HSE06. The band gap in HSE06 is 4.39 eV, and without phonons nothing is absorbed between the two.", "The transition across r²SCAN's least direct gap, at M, is forbidden or nearly so: its Kane energy 2|p|²/m is under 0.01 eV. The first transition at that point whose mean Kane energy is 1 eV or more lies 2.10 eV higher.", "The polarisations' onsets lie close together: their spread, from where one reaches 1 per μm to where all do, is 0.05 eV.", "Up to 11 eV, the mean ε₂, smoothed by 0.1 eV, has peaks of 6.9 at 4.8 eV, 5.2 at 6.7 eV, 5.7 at 7.9 eV and 3.0 at 9.8 eV."]}, "run_times": {"this_property": ["HSE06 single point with band energies (14 atoms, 36 k-points, bands at 3 k-points): 19 s on 16 vCPUs (Intel Xeon).", "r²SCAN single point with independent-particle optics (14 atoms, 100 k-points, 107 bands, k·p interpolation between the k-points): 51 s on 4 vCPUs (Intel Xeon).", "r²SCAN single point with independent-particle optics (14 atoms, 100 k-points, 1 k-point for the optics, 33 empty bands): 14 s on 4 vCPUs (Intel Xeon).", "Together these used 9.4 vCPU-minutes."]}}